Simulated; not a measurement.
{"property": "adsorption energy", "adsorbate": "WCl5", "adsorbate_name": "tungsten pentachloride", "adsorbate_formula": "Cl5W", "surface": "bare monoclinic ZrO₂(-111)", "series": ["Adsorption of compounds of W on bare monoclinic ZrO₂(-111), changing the ligands", "Adsorption of the compounds MCl5 on bare monoclinic ZrO₂(-111), changing the central atom M", "Adsorption of WCl5 on bare oxides, changing the oxide", "Adsorption of WCl5 on monoclinic ZrO₂(-111), changing how the surface is ended"], "definition": "The energy of the slab with one adsorbate, less those of the relaxed clean slab and the free adsorbate, so that a negative one means binding. It has no zero-point, thermal or spin–orbit term.", "method": "Plane-wave PAW DFT, with a dipole correction and Gaussian smearing of 0.01 eV, extrapolated to none. r²SCAN+rVV10 relaxed the slabs at a cutoff of 570 eV with the Γ point. rev-vdW-DF2, RPBE-D3, HSE06-D3 and ωB97M-V are self-consistent single points on those structures, at 510 eV (570 for ωB97M-V). D3 is the dftd3 library's, with zero damping for RPBE and Becke–Johnson damping for HSE06. The free adsorbate is in a box, at Γ. The DFT code's cutoffs are the middle of a smooth edge, and its single points have its search for lower electronic states. Its runs with the adsorbate are spin-polarised, with the total moment held.", "slab": "The slab was cut from the bulk crystal, with 3 trilayers, of which the lowest is held. Its back is bare and relaxed. Its cell has 72 O and 36 Zr, and one adsorbate on one side, which is 0.75 per nm².", "search": "The learned potential PET-MAD with D3 and another learned potential proposed poses from 208 starts and 48 further moves. DFT took a few steps in 13 trials, and went on to relax 5. The search was for the whole molecule, and didn't look for its reactions, whose products may lie much lower. Starts were put in contact, so a barrier may lie between the gas and a structure here.", "known_errors": "Against 25 measured energies of small molecules on bare MgO, TiO₂ and ZnO, r²SCAN+rVV10 passed our check. It missed them by 0.12 eV on average (20% of their mean), always binding too strongly, and changes between like cases by 0.08 eV (23%). The other methods' errors in the energies were 9% in rev-vdW-DF2, 17% in RPBE-D3, 24% in HSE06-D3 and 19% in ωB97M-V. None of those adsorbates had Cl or W, so this case counts as unchecked. In 76 adsorptions of molecules on silicon and, less often, its oxide and nitride, mostly weak ones, the mean differences from our values corrected to CCSD(T) were 8% (0.05 eV) for r²SCAN+rVV10, 10% for rev-vdW-DF2, 12% for ωB97M-V, 15% for RPBE-D3 and 17% for HSE06-D3. In 70 random cases, two searches that were at least as thorough as this one differed by over 0.05 eV in five (by up to 1.2 eV, or about 50%), and in a sixth only one of them found a minimum with the molecule whole. So a lower structure is missed in a few per cent or more. In 25 cases, 1.3 to 2 times the area moved the energy by 0.02 eV on average (1%), and 0.19 at most. In 27 cases on nine crystalline faces, a slab half as thick again moved it by 0.01 eV on average (1%) and 0.08 at most, but on rutile TiO₂(110) the thickness moved it by up to 0.3 eV (12%).", "adsorption_energy_eV": {"r²SCAN+rVV10": -3.68, "rev-vdW-DF2": -3.15, "RPBE-D3": -2.91, "HSE06-D3": -3.99, "ωB97M-V": -3.96}, "agreement": "The 5 functionals agree on the sign. They span 1.08 eV, or 29% of r²SCAN+rVV10's value.", "lower_product_from_another_start": {"about": "So in r²SCAN+rVV10 the whole adsorbate is at best metastable. The barrier to this wasn't calculated and may be high, and other products may lie lower.", "binding": "It is split into Cl4W (bonded to the surface's O and Zr) and Cl (bonded to the surface's Zr). Within the adsorbate 1 W–Cl bond opened. Within the slab 1 Zr–O bond opened.", "energy_from_the_same_zero_eV": {"r²SCAN+rVV10": -3.97, "rev-vdW-DF2": -3.36, "RPBE-D3": -3.0, "HSE06-D3": -4.28, "ωB97M-V": -4.32}}, "log10_of_the_desorption_rate_per_s": {"about": "Only an estimate, which takes the binding energy for the barrier. Its prefactor of 1e16 per second is assumed, and could be off by two or three powers of ten. Each 0.1 eV of error in the energy is about another, and r²SCAN+rVV10 mostly binds too strongly, so the true rate is probably higher, and may lie outside the range. A reaction may come first.", "150 °C": {"r²SCAN+rVV10": -28, "range_over_the_functionals": [-32, -19]}, "300 °C": {"r²SCAN+rVV10": -16, "range_over_the_functionals": [-19, -10]}}, "in_r²SCAN+rVV10": {"geometry": {"about": "A bond here is a distance within 0.4 Å of the sum of two covalent radii, or 0.3 Å with H.", "binding": "Its W is bonded to 1 O of the surface; 2 of its Cl are each bonded to 1 Zr of the surface.", "bonds_to_the_surface": {"adsorbate W (which had bonds to 5 Cl) to surface O (which had bonds to 2 Zr)": {"ang": [1.81], "bond_index_ICOBI": [1.19]}, "adsorbate Cl (which had bonds to 1 W) to surface Zr (which had bonds to 6 O)": {"ang": [2.69, 2.71], "bond_index_ICOBI": [0.37, 0.41]}}, "height_of_its_lowest_Cl_over_the_outermost_O_ang": 1.45, "its_most_changed_bonds_free_and_adsorbed_ang": {"W–Cl": [[2.225, 2.474], [2.309, 2.504], [2.234, 2.312], [2.31, 2.375]]}, "largest_move_in_the_slab_but_for_H_ang": {"O": 0.34}, "shortest_distance_to_its_periodic_images_ang": 7.74}, "parts_of_the_energy_eV": {"straining_the_slab": 1.96, "straining_the_adsorbate": 1.62, "joining_the_two_in_those_shapes": -7.26}, "rVV10's_term_within_the_whole_eV": -0.66, "bader_charges_e": {"net_on_the_adsorbate's_atoms": -0.37, "at_its_closest_bonds_before_and_after": {"adsorbate W (which had bonds to 5 Cl)": [2.25, 2.43], "surface O (which had bonds to 2 Zr)": [-1.21, -1.15], "adsorbate Cl (which had bonds to 1 W)": [-0.42, -0.61], "surface Zr (which had bonds to 6 O)": [2.65, 2.67]}}, "dipole_of_the_free_adsorbate_debye": 0.58, "shift_of_the_vacuum_level_on_adsorption_eV": 0.85, "moments_muB": {"free_adsorbate": 1.0, "clean_slab": 0.0, "slab_with_the_adsorbate": 1.0, "of_which_on_the_adsorbate_by_hirshfeld": 1.01}, "vibrations": {"about": "Harmonic and unscaled. The slab is fixed but for atoms bonded to the adsorbate (unless 6.5 or more times as heavy as their partner), so some modes are partly the slab's. The zero-point change is with all of it fixed. The adsorbed list has only modes with over 12% of their kinetic energy on the adsorbate, so it may lack the W–O stretching against the surface, in which mostly the slab's lighter atom moves. Modes against the surface are rough, and those under 100 cm⁻¹ aren't listed.", "free_per_cm": [420, 410, 390, 362, 335, 188, 169, 166, 143, 108], "adsorbed_per_cm": [387, 346, 305, 300, 273, 263, 261, 255, 242, 239, 217, 199, 189, 175, 160, 140, 135, 117, 102], "change_of_zero_point_energy_on_adsorption_eV": 0.03}, "other_relaxed_structures": [{"binding": "Its W is bonded to 1 O of the surface; 2 of its Cl are each bonded to 1 Zr of the surface.", "closest_bonds": ["adsorbate W (which had bonds to 5 Cl) to surface O (which had bonds to 2 Zr), 1.81 Å", "adsorbate Cl (which had bonds to 1 W) to surface Zr (which had bonds to 6 O), 2.62 Å"], "energy_from_the_same_zero_eV": -3.6}, {"binding": "Its W is bonded to 2 O of the surface; 4 of its Cl are each bonded to 1 Zr of the surface.", "closest_bonds": ["adsorbate W (which had bonds to 5 Cl) to surface O (which had bonds to 2 Zr), 1.84 Å", "adsorbate W (which had bonds to 5 Cl) to surface O (which had bonds to 3 Zr), 2.05 Å"], "energy_from_the_same_zero_eV": -3.02}], "structure": {"about": "In Å, from the slab's nearest atom, with z along the outward normal.", "cell_ang": [[11.97, 0.0, 0.0], [-4.981, 11.115, 0.0], [0.0, 0.0, 30.0]], "adsorbate": ["W 0.05 -0.54 1.73", "Cl 1.55 -2.35 1.38", "Cl -1.65 -2.30 1.43", "Cl -1.73 1.22 1.73", "Cl -0.41 -0.77 3.95", "Cl 1.78 0.92 2.21"], "nearest_atoms_of_the_slab": ["O 0.00 0.00 0.00", "Zr -2.19 -2.73 -1.18", "Zr -1.70 1.26 -0.98", "O -2.78 -0.62 -0.75", "O 2.95 -0.58 -0.65", "O -2.73 3.14 -0.59", "O 2.91 -4.43 -0.69", "O -0.16 -2.16 -1.49", "O -3.39 -4.33 -0.56", "Zr 0.98 -3.98 -1.49", "O -0.92 -4.50 -1.02", "O -0.25 2.80 -0.96", "Zr 4.11 -2.51 -0.95", "Zr 1.18 -0.61 -1.74", "O 2.24 -2.42 -2.26"]}}, "orbital_levels_from_the_vacuum_eV": {"about": "A thin slab's edges differ from a thick crystal's, and may be those of either face. An empty level within 1.2 eV of the vacuum is left out.", "r²SCAN+rVV10": {"clean_slab_over_the_whole_zone": {"highest_filled": -6.85, "lowest_empty": -2.74}, "free_adsorbate": {"highest_filled": -5.87, "lowest_empty": -5.34}, "with_the_adsorbate_on_the_mesh": {"highest_filled": -6.25, "lowest_empty": -5.02, "shares_of_those_on_the_adsorbate": [0.97, 0.82]}}, "HSE06": {"clean_slab_over_the_whole_zone": {"highest_filled": -7.54, "lowest_empty": -2.34}, "free_adsorbate": {"highest_filled": -6.64, "lowest_empty": -5.09}, "with_the_adsorbate_on_the_mesh": {"highest_filled": -6.99, "lowest_empty": -4.71, "shares_of_those_on_the_adsorbate": [0.97, 0.83]}}}, "runs_below": "They are those on the slab with its adsorbate, and any that ran out of memory. The references' had like inputs, and are left out with their warnings. The first steps were stopped after six on purpose, which the DFT code can call a failure.", "run_times": ["relaxations with a learned potential, and not DFT (114 atoms): 26 s on one shared H100.", "search for poses with the learned potential PET-MAD-S 1.6.0 and D3 (114 atoms): 920 s on 16 vCPUs (AMD EPYC).", "r²SCAN+rVV10 first steps from several poses in the DFT code, 4 runs (114 atoms): 501 to 742 s each on 8 vCPUs (AMD EPYC, Intel Xeon).", "r²SCAN+rVV10 relaxation, 4 runs (114 atoms): 135 to 431 s each on 8 vCPUs (AMD EPYC, Intel Xeon).", "r²SCAN+rVV10 forces at displaced structures, for vibrations, in the DFT code (114 atoms): 5,090 s on 8 vCPUs (Intel Xeon).", "r²SCAN+rVV10 single point, 4 runs (114 atoms): 171 to 636 s each on 8 vCPUs (AMD EPYC, Intel Xeon).", "rev-vdW-DF2 and RPBE single points, 2 runs (114 atoms): 212 to 213 s each on 8 vCPUs (AMD EPYC).", "HSE06 single point, 2 runs (114 atoms): 26 to 33 s each on one H200.", "ωB97M-V single point, 2 runs (114 atoms): 94 to 95 s each on one H200."]}